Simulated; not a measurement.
{"property": "capture of carriers at a defect's level", "host": "diamond", "formula": "C", "space_group": "Fd-3m", "defect": "Ni on a site of C", "symbol": "Ni_C", "level": "(0/-1)", "series": ["Capture at the levels of Ni_C in diamond", "Capture at the (0/-1) level of Ni_C in diamond, alone and with a neighbouring defect", "Capture at the (0/-1) level of defects on a site of C in diamond", "Capture at the (0/-1) level of Ni on a group-IV site, in several hosts"], "method": "Every value is calculated by DFT, and not measured, in our plane-wave PAW DFT code. Each is under its method's name: the screened hybrid HSE06; DD-r²SCAN, which is r²SCAN with a share of 1/ε∞ = 0.173 of unscreened exact exchange; the middle-range hybrid HISS; or plain r²SCAN, whose gap is too narrow. The cell has 216 sites, on r²SCAN's lattice, with a shifted 2×2×2 k-mesh and smooth cutoffs centred on 390 eV (HSE06 and HISS) and 480 eV (DD-r²SCAN and r²SCAN). Each charge's start came from a search of many sites, shapes and spins in r²SCAN and HSE06. HSE06 relaxed those starts. To find two states that a downhill path joins, one charge's structure is then given the other charge and relaxed. Each method relaxed both states at those spins, and followed each along the line through the minima, with closed shells kept unpolarised. Lower electronic states were searched for at both minima's structures, and not at the other points. The points take a looser SCF tolerance than the default, which moved a test's energy by under 0.2 meV. Where the carrier leaves its orbital on the defect, the difference of the two curves is extended as a straight line. Levels have Kumagai and Oba's correction (Phys. Rev. B 89, 195205), and count from that method's own band edges. Cross-sections follow Alkauskas, Yan and Van de Walle (Phys. Rev. B 90, 075202), on each method's anharmonic curves. All take HSE06's electron–phonon coupling with the bands within 26 meV of the edge, uncorrected for the cell's charge, and a point charge's Sommerfeld factor at HSE06's harmonic mean mass. That analysis is by our own code. There is no spin–orbit coupling, dispersion term, vibrational entropy or narrowing of the gap by vibrations.", "lab_check": {"result": "This kind missed most of the marks that were set before it was compared with measurements. Only its levels passed. The figures are HSE06's, mostly for Si, Ge and GaN, and no gate oxide or silicon nitride was checked.", "levels": "Passed in HSE06 and DD-r²SCAN, and missed in the other two. 55 of 57 were found, and missed by 0.13 eV on average (10% of the gap), and by up to 0.67. DD-r²SCAN's missed by 0.13, HISS's by 0.18 and r²SCAN's by 0.28. Differences within a host missed by 0.14 eV, which is 90% of their mean size, though those over 0.2 eV had the right sign in 93% of pairs. The only three in oxides (Ga₂O₃ and ZnO) were all about 0.4 eV too shallow (34 to 71% of their depth). HSE06's gaps of GaN and AlN are 8% too narrow, and the other hybrids' 5 to 16% too wide. Oxides' gaps may be further off.", "relaxation_energies": "Missed. 20 were too large by 0.17 eV on average (53% of the measured mean), as an offset and not a factor, and the other hybrids' were larger still. In GaN about 0.07 eV of that comes from how the measured ones are defined. Changes within a host were good to 28%, and those over 0.1 eV had the right sign in 96% of pairs. Ten phonon energies were 37% too low, largely as they leave out the ions beyond the cell.", "light": "Missed. All 16 energies were too low, by 0.45 eV on average (17%; DD-r²SCAN's missed by 12% and HISS's by 11%) and by up to 1.3 in ZnO, though changes over 0.2 eV within a host all had the right sign. Ten widths in GaN were within 11% on average, but their order was unreliable.", "cross_sections": "Missed badly. 30 of 44 got a value. The 16 that release under three times their relaxation energy were off by a median factor of 10, and by up to 10⁵. The other 14 were off by a median factor of about 6,000, and by up to 10¹⁰ or more, nearly all too low, as were all 7 at attractive centres.", "barriers": "Missed. The cross-sections' own had a value for only 11, which missed by 0.02 eV on average, or as much as their size. Of the 16 classical barriers on the curves, 8 were under 0.1 eV, and the rest were 0.12 to 2.3 eV. So a high barrier or a small cross-section here doesn't show that the real capture is slow."}, "known_error": "A random sample, of 69 levels of 25 defects, was repeated in HSE06 in a cell about twice as large, at one k-point. In gaps over 2 eV the levels moved by 0.3% of the gap on average, the relaxation energies by 1.5% of their mean and the barriers by 5% of theirs. In narrower gaps those were 1.3%, 7% and 27%, the last mostly in a few cases. Cross-sections typically moved under twofold, but at worst by over 10⁵ (in Ge). By the later, fuller set of those repeats, about one in nine distances between the minima, and one in seven Huang–Rhys factors, moved by 10% or more. Searching 26 crossings in all coordinates changed their barriers by about 20% of their mean, and lowered 5 by over 0.1 eV. In a small cell, VASP's HSE06 repeated 172 sums of the two relaxation energies to 0.3% of their mean in the wider gaps, and to 0.5% in the narrower. In one more it ended in another electronic state, and was 55% higher. A barrier that rests on an extended curve is rough. Searching 47 defects again, with three times the random moves, found a state that was over 0.1 eV lower at 5 of their 154 stable charges (3%), all in oxides.", "definitions": "Q is the mass-weighted distance along the straight line from the higher charge's minimum (x = 0) to the lower's (x = 1). A charge's relaxation energy is its energy at the other's structure above its own minimum. Its phonon energy is from the cell's curvature along Q about that minimum, and its Huang–Rhys factor counts the phonons in its relaxation. A barrier on the curves is the least classical energy at which the two states meet, with the carrier at its band's edge. Tunnelling or a crossing off the line can make a real activation energy far lower, and a repulsive centre's field adds to it. Marcus's is (released − λ)²/4λ, for the mean relaxation energy λ, where the two are within twofold. A capture is inverted if it releases more than the final charge's relaxation energy. Light's energies are vertical ones, between the level and that band's edge. They're given where they lie in the gap and both charges keep the carrier on the defect, and don't show that it glows. A width is at half height, for a Gaussian. It takes one vibration along the line for all those in the cell, and so is narrower than they would give wherever soft and stiff ones both take part. A cross-section is for direct capture by many phonons alone, into one final structure, and is the coefficient over √(3kT/m), with the density-of-states mass. It leaves out capture through excited or hydrogen-like states, other vibrations, Auger capture and light, so a real one can be far larger. The carrier is taken to be in its band, though many oxides trap holes by themselves. A host's atom between the sites, with an empty site beside it, has sometimes just swung aside by about 1 Å, with its bonds whole. A small v is a vacancy.", "notes_with_values_in_HSE06_unless_they_name_another_method": ["Some of these results are doubtful; see the notes after them."], "band_gap_eV": {"HSE06": 5.29, "DD-r²SCAN": 5.59, "HISS": 6.02, "r²SCAN": 4.36}, "level_above_valence_band_eV": {"HSE06": 2.56, "DD-r²SCAN": 2.64, "HISS": 2.79, "r²SCAN": 2.25}, "distance_between_the_minima_u½Å": {"HSE06": 0.84, "DD-r²SCAN": 0.81, "HISS": 0.86, "r²SCAN": 0.78}, "longest_move_of_an_atom_Å": {"HSE06": 0.09, "DD-r²SCAN": 0.08, "HISS": 0.09, "r²SCAN": 0.08}, "states": [{"charge": 0, "net_spin_μB": 2, "structure_in_HSE06": "One Ni lies on a 4-fold site of C, with 4 C at 1.76 to 1.77 Å.", "relaxation_energy_eV": {"HSE06": 0.2, "DD-r²SCAN": 0.19, "HISS": 0.21, "r²SCAN": 0.16}, "phonon_energy_meV": {"HSE06": 48, "DD-r²SCAN": 50, "HISS": 49, "r²SCAN": 49}, "Huang_Rhys_factor": {"HSE06": 4.1, "DD-r²SCAN": 3.9, "HISS": 4.2, "r²SCAN": 3.2}}, {"charge": -1, "net_spin_μB": 3, "structure_in_HSE06": "One Ni lies on a 4-fold site of C, with 4 C at 1.77 Å.", "relaxation_energy_eV": {"HSE06": 0.21, "DD-r²SCAN": 0.2, "HISS": 0.22, "r²SCAN": 0.18}, "phonon_energy_meV": {"HSE06": 50, "DD-r²SCAN": 51, "HISS": 51, "r²SCAN": 50}, "Huang_Rhys_factor": {"HSE06": 4.2, "DD-r²SCAN": 4.0, "HISS": 4.4, "r²SCAN": 3.6}}], "electron_capture": {"reaction": "Ni_C(0) + e⁻ → Ni_C(-1)", "centre": "neutral", "energy_released_eV": {"HSE06": 2.74, "DD-r²SCAN": 2.94, "HISS": 3.23, "r²SCAN": 2.11}, "barrier_on_the_curves_eV": {"HSE06": "over 2.5", "DD-r²SCAN": "over 2.5", "HISS": "over 2.5", "r²SCAN": "over 2.5"}, "Marcus's_barrier_eV": {"HSE06": "over 2.5", "DD-r²SCAN": "over 2.5", "HISS": "over 2.5", "r²SCAN": "over 2.5"}, "emitted_light_eV": {"HSE06": 2.53, "DD-r²SCAN": 2.74, "HISS": 3.0, "r²SCAN": 1.93}, "its_width_at_0_K_eV": {"HSE06": 0.24, "DD-r²SCAN": 0.24, "HISS": 0.25, "r²SCAN": 0.22}, "absorbed_light_that_frees_the_carrier_eV": {"HSE06": 2.93, "DD-r²SCAN": 3.14, "HISS": 3.44, "r²SCAN": 2.27}, "doubts_on_the_cross_section": "In HSE06 the capture releases over three times its relaxation energy, where one vibration gives far too little, and other routes usually take over.", "direct_multiphonon_cross_section_at_300_K_cm²": {"HSE06": "under 1e-24", "DD-r²SCAN": "under 1e-24", "HISS": "under 1e-24", "r²SCAN": "under 1e-24"}, "in_HSE06": {"coupling_eV_per_u½Å": 0.049, "coupling_taken_at": "Ni_C(0)", "Sommerfeld_factor_at_300_K": 1.0}}, "hole_capture": {"reaction": "Ni_C(-1) + h⁺ → Ni_C(0)", "centre": "attractive", "energy_released_eV": {"HSE06": 2.56, "DD-r²SCAN": 2.64, "HISS": 2.79, "r²SCAN": 2.25}, "barrier_rests_on_an_extended_curve_in": "HSE06, DD-r²SCAN, HISS and r²SCAN", "barrier_on_the_curves_eV": {"HSE06": "over 2.5", "DD-r²SCAN": "over 2.5", "HISS": "over 2.5", "r²SCAN": "over 2.5"}, "Marcus's_barrier_eV": {"HSE06": "over 2.5", "DD-r²SCAN": "over 2.5", "HISS": "over 2.5", "r²SCAN": "over 2.5"}, "emitted_light_eV": {"HSE06": 2.36, "DD-r²SCAN": 2.45, "HISS": 2.58, "r²SCAN": 2.09}, "its_width_at_0_K_eV": {"HSE06": 0.22, "DD-r²SCAN": 0.23, "HISS": 0.23}, "absorbed_light_that_frees_the_carrier_eV": {"HSE06": 2.77, "DD-r²SCAN": 2.85, "HISS": 3.02, "r²SCAN": 2.43}, "doubts_on_the_cross_section": "In HSE06 the capture releases over three times its relaxation energy, where one vibration gives far too little, and other routes usually take over. An attractive centre often captures much faster through its hydrogen-like states.", "direct_multiphonon_cross_section_at_300_K_cm²": {"HSE06": "under 1e-24", "DD-r²SCAN": "under 1e-24", "HISS": "under 1e-24", "r²SCAN": "under 1e-24"}, "in_HSE06": {"coupling_eV_per_u½Å": 0.033, "coupling_taken_at": "Ni_C(0)", "Sommerfeld_factor_at_300_K": 16.0}}, "agreement_between_methods": {"the_level_lies": {"in the gap's lower half": "HSE06, DD-r²SCAN and HISS", "in the gap's upper half": "r²SCAN"}, "the_lower_barrier_on_the_curves_is": {"neither, within 0.05 eV or both too high": "HSE06, DD-r²SCAN, HISS and r²SCAN"}, "the_electron's_capture_is": {"inverted": "HSE06, DD-r²SCAN, HISS and r²SCAN"}, "the_hole's_capture_is": {"inverted": "HSE06, DD-r²SCAN, HISS and r²SCAN"}, "range_of_λ_among_the_hybrids_as_percent_of_its_mean": 8}, "atoms_in_HSE06": {"orbital_that_takes_the_carrier": "By Löwdin's projections at x = 0.5 and one k-point, which can make like atoms differ, it has 36% on C4 (mostly p) and 28% on Ni1 (mostly d), and 3% on the half of the atoms that is furthest from the defect.", "bonds_and_near_distances_that_change_most_Å_from_0_to_-1": ["C5–C1 1.522 → 1.498", "C6–C2 1.522 → 1.498", "C7–C3 1.522 → 1.498", "C11–C8 1.545 → 1.528", "C9–C12 1.545 → 1.528", "C10–C13 1.545 → 1.528"], "columns": "atom | place at x = 0, in Å from the defect's middle | move to x = 1, in Å | moments at x = 0 and 1, in μB", "nearest_atoms": ["Ni1 | 0.00 0.00 0.00 | 0.05 -0.05 -0.05 | 0.83 1.45", "C1 | 1.11 0.96 0.96 | -0.04 0.01 0.01 | 0.20 0.19", "C2 | -0.96 0.96 -1.11 | -0.01 0.01 0.04 | 0.20 0.19", "C3 | -0.96 -1.11 0.96 | -0.01 0.04 0.01 | 0.20 0.19", "C4 | 1.02 -1.02 -1.02 | 0.05 -0.05 -0.05 | -0.02 0.19", "C5 | 0.07 1.75 1.75 | 0.00 0.01 0.01 | 0.01 0.02", "C6 | -1.75 1.75 -0.07 | -0.01 0.01 0.00 | 0.01 0.02", "C7 | -1.75 -0.07 1.75 | -0.01 0.00 0.01 | 0.01 0.02", "C8 | 0.05 -1.84 -1.84 | 0.02 -0.02 -0.02 | 0.01 0.02", "C9 | 1.84 -1.84 -0.05 | 0.02 -0.02 -0.02 | 0.01 0.02", "C10 | 1.84 -0.05 -1.84 | 0.02 -0.02 -0.02 | 0.01 0.02", "C11 | 0.94 -2.73 -2.73 | 0.00 -0.01 -0.01 | 0.00 0.02", "C12 | 2.73 -2.73 -0.94 | 0.01 -0.01 0.00 | 0.00 0.02", "C13 | 2.73 -0.94 -2.73 | 0.01 0.00 -0.01 | 0.00 0.02"]}, "curves_in_HSE06": {"columns": "x | Q in u½Å | the cell's energy in eV above its own minimum, of Ni_C(0) | of Ni_C(-1). Brackets mark a point that the curve leaves out, as one charge's electrons are changing their state there or before it, and a dash one that wasn't obtained.", "points": ["-3.62 | -3.06 | 2.592 | 3.970", "-2.64 | -2.23 | 1.394 | 2.561", "-1.73 | -1.46 | 0.599 | 1.483", "-0.84 | -0.71 | 0.141 | 0.691", "0.00 | 0.00 | 0.000 | 0.208", "0.25 | 0.21 | 0.012 | 0.117", "0.50 | 0.42 | 0.050 | 0.052", "0.75 | 0.63 | 0.111 | 0.013", "1.00 | 0.84 | 0.197 | 0.000", "1.82 | 1.53 | (0.255) | 0.142", "2.68 | 2.26 | – | 0.603", "3.55 | 3.00 | – | 1.403", "4.46 | 3.77 | – | 2.603"]}, "host_crystal": {"primitive_cell_Å": ["0.0000 1.7799 -1.7799", "-1.7799 -1.7799 0.0000", "0.0000 1.7799 1.7799"], "supercell_matrix": [[-3, 0, 3], [-3, 0, -3], [-3, -6, -3]], "nearest_image_Å": 10.7, "means_over_directions_in_r²SCAN": {"optical_permittivity": 5.78, "static_permittivity": 5.78}, "masses_of_one_band_and_valley_in_HSE06": {"electron": {"density_of_states": 0.48, "harmonic_mean": 0.37}, "hole": {"density_of_states": 0.61, "harmonic_mean": 0.33}}}, "notes_on_the_results": {"notes_with_values_in_HSE06_unless_they_name_another_method": ["In the search for starts Ni_C(0) had another spin within 0.1 eV, so its spin is undecided.", "In r²SCAN the carrier changes its orbital on the defect between the minima. The curves keep to one orbital, so barriers beyond that change are less sure."]}, "run_times": ["HSE06 relaxation and search for lower electronic states in our DFT code, 3 runs (216 atoms): 23 to 39 s each on one H200.", "HSE06 in our DFT code: both charges' relaxations, the points of both curves, and the searches for lower electronic states (216 atoms): 236 s on one H200.", "HSE06 relaxation of the perfect supercell, and band edges in the primitive cell, in our DFT code (216 atoms): 9 s on one H200.", "HSE06 electron–phonon couplings with the band edges in our DFT code (216 atoms): 119 s on one H200.", "DD-r²SCAN in our DFT code: both charges' relaxations, the points of both curves, and the searches for lower electronic states (216 atoms): 332 s on one H200.", "DD-r²SCAN relaxation of the perfect supercell, and band edges in the primitive cell, in our DFT code (216 atoms): 12 s on one H200.", "HISS in our DFT code: both charges' relaxations, the points of both curves, and the searches for lower electronic states (216 atoms): 264 s on one H200.", "HISS relaxation of the perfect supercell, and band edges in the primitive cell, in our DFT code (216 atoms): 27 s on one H200.", "r²SCAN in our DFT code: both charges' relaxations, the points of both curves, and the searches for lower electronic states (216 atoms): 1,691 s on 32 vCPUs (Intel Xeon).", "r²SCAN relaxation of the perfect supercell, and band edges in the primitive cell, in our DFT code (216 atoms): 27 s on 32 vCPUs (Intel Xeon)."]}